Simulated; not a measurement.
{"formula": "Ag2Au2Sb", "space_group": "P4/mbm", "property": "Mössbauer parameters", "of": {"nucleus": "121Sb"}, "method": {"name": "r²SCAN", "program": "dft", "known_error": "In our tests its isomer shifts missed 16 measured ones by 0.5 mm/s on average, and its quadrupole couplings missed 83 measured ones of various elements, three of them Sb's, by 10% in the median."}, "notes": ["The parameters are for atoms at rest. Velocities are for the γ ray of 37.13 keV. The coupling is eQVzz, for the ground level's tabulated quadrupole moment Q of −543 mb (Stone, IAEA, INDC(NDS)-0833, 2021).", "The isomer shift is against InSb, from the density at the nucleus by a straight line that is fitted to the measured shifts of 16 sites. In our tests that line put InSb itself at +0.47 mm/s, and not at zero. How well it ranks similar crystals hasn't been tested.", "Spin–orbit coupling is left out, which can move the gradients at and beside Au and Sb. In our tests it moved some heavy elements' by next to nothing, and Bi's in Bi₂Se₃ by over half."], "caution": "Some of these results are doubtful; see the notes after them.", "values": {"sites": {"Sb": {"isomer_shift_mm_per_s": -3.4, "quadrupole_coupling_mm_per_s": 2.63, "Vzz_1e21_V_per_m2": -6.0, "asymmetry": 0, "Vzz_axis": "along c (towards a neighbouring Sb)"}}}, "structure": {"cell": {"a": 8.056, "c": 3.049}, "sites": [["Ag", "4g", 0.1249, 0.6249, 0], ["Au", "4h", 0.3287, 0.8287, 0.5], ["Sb", "2b", 0, 0, 0.5]], "relaxed_in": "r²SCAN", "starting_structure": "a calculated one from the Alexandria database"}, "ground_state": {"method": "r²SCAN", "program": "dft", "energy_above_hull_meV_per_atom": 98, "magnetic_order": "none"}, "notes_on_the_results": {"notes": ["At Sb, a coarser mesh of k-points changes the quadrupole coupling by 0.55 mm/s.", "By Löwdin's projections, Sb's valence shell holds 1.87 s and 3.39 p electrons, of which the p orbital along the axis of Vzz holds 1.05 electrons, and the two across it 1.17 each on average. These counts move charge from anions to cations, so they compare only between sites with like neighbours, and to about 0.03 electron. In our tests an imbalance of under 0.2 electron followed the gradient poorly. In a few test crystals an s electron was worth about −19 mm/s of shift, and a p electron +1.", "The remaining notes are on the crystal's structure and ground state.", "The crystal's relaxation moved far from the starting structure."]}, "run_times": {"this_property": ["r²SCAN single point with electric field gradients (10 atoms, 1,900 k-points): 27 s on 16 vCPUs (Intel Xeon).", "r²SCAN single point with electric field gradients (10 atoms, 936 k-points): 74 s on 4 vCPUs (Intel Xeon).", "r²SCAN single point (10 atoms, 450 k-points): 50 s on 4 vCPUs (Intel Xeon).", "Together these used 15 vCPU-minutes."]}}